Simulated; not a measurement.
{"formula": "Tl2C2O4", "space_group": "P2_1/c", "property": "band gap under pressure", "method": {"name": "r²SCAN, from cells of slightly less and more volume with the shape and atoms relaxed, at 0 K", "program": "dft", "known_error": "In our tests of r²SCAN on nine mostly stiff crystals without moments, the gap's dE/d ln V was on average 1.0 eV from the measured one and its dE/dP 7 meV per GPa, though a soft crystal's error per GPa can be many times that."}, "notes": ["The slopes leave out spin–orbit coupling, which can change them.", "The remaining notes are on the crystal's structure and ground state.", "The gap in r²SCAN is typically 20 to 30% too narrow, by our tests."], "caution": "Some of these results are doubtful; see the notes after them.", "values": {"gap_slope_with_pressure_meV_per_GPa": null, "gap_slope_with_log_volume_eV": 2.9, "least_direct_gap_slope_with_log_volume_eV": 1.7, "hydrostatic_bulk_modulus_GPa": null}, "structure": {"cell": {"a": 6.712, "b": 5.791, "c": 6.705, "beta": 98.4}, "sites": [["Tl", "4e", 0.1882, 0.0584, 0.3194], ["C", "4e", 0.4305, 0.597, 0.4472], ["O", "4e", 0.2447, 0.5805, 0.4516], ["O", "4e", 0.4857, 0.2411, 0.6348]], "relaxed_in": "r²SCAN", "starting_structure": "a measured one from the Crystallography Open Database"}, "ground_state": {"method": "r²SCAN", "program": "dft", "energy_above_hull_meV_per_atom": 43, "band_gap_eV": 3.16, "band_gap_with_spin_orbit_eV": 3.11, "magnetic_order": "none"}, "notes_on_the_results": {"notes": ["With 2% less and more volume (steps of 0.02 in ln V), and the shape and atoms relaxed, the pressure changes by +0.39 and −0.32 GPa, which is a bulk modulus of 17.7 GPa. Each 1% of volume changes a by 0.37%, b by 0.22% and c by 0.43%, and the angles too. Since layers, chains and molecules are too easily squeezed without dispersion forces, that modulus can't be trusted, and nor can a slope per GPa, so neither counts as a result.", "The r²SCAN gap changes by −61 meV when squeezed and by +55 meV when stretched, so dE/d ln V is 2.90 eV and dE/dP is −163.7 meV per GPa.", "The least direct gap changes by −37 meV when squeezed and by +31 meV when stretched, so its dE/d ln V is 1.70 eV and its dE/dP is −95.9 meV per GPa."]}, "run_times": {"this_property": ["r²SCAN relaxation in a fixed cell, 9 runs (16 atoms, 168 k-points): from 10 s (1 step) to 28 s (6 steps) on 16 vCPUs (AMD EPYC), summing to 2.8 min.", "r²SCAN single point with band energies, 3 runs (16 atoms, 36 k-points, bands at 45 k-points): 6 to 10 s each on 16 vCPUs (AMD EPYC), summing to 25 s.", "Together these used 51 vCPU-minutes."]}}